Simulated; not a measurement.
{"formula": "BiTa2O6F", "space_group": "Imma", "property": "Seebeck coefficient against doping and temperature", "of": {"carriers": "electrons"}, "method": {"name": "Boltzmann equation at a constant relaxation time, on r²SCAN's bands with spin–orbit coupling", "program": "The DFT code and BoltzTraP2 26.3.1", "known_error": "In our only tests with gaps over 1 eV in r²SCAN, on three oxides and TiCoSb, whose gaps reach 2.2 eV, it fell short of all 14 measured coefficients, typically by a third."}, "notes": ["BoltzTraP2 interpolated the bands from 160 k-points that symmetry leaves distinct, and misses further points near the edges by about 1 meV.", "Each mass is that of one parabolic band with as many electrons and the same conductivity or Seebeck coefficient.", "The values without an axis are for grains of all orientations side by side.", "While one sign of carrier conducts, the coefficient depends on how the relaxation time changes with energy, and not on its length. The second set of values has scattering in proportion to the density of states, which in doped crystals missed measurements by more, nearly always falling short, and sometimes had the wrong sign.", "Doping only moves the Fermi level in the static crystal's bands, which is crude at 10²¹ per cm³. Phonon drag and polarons are left out, and whether the crystal can be so doped or so heated isn't calculated.", "The remaining notes are on the crystal's structure and ground state.", "With spin–orbit coupling a gap in r²SCAN is usually too narrow, so it needn't be nearer the real one than the gap without."], "structure": {"cell": {"a": 7.305, "b": 7.511, "c": 10.423}, "sites": [["Bi", "4a", 0, 0, 0], ["Ta", "4b", 0, 0, 0.5], ["Ta", "4c", 0.25, 0.25, 0.25], ["O", "4e", 0, 0.25, 0.1774], ["O", "4e", 0, 0.25, 0.5526], ["O", "16j", 0.2025, 0.0641, 0.3793], ["F", "4e", 0, 0.25, 0.8848]], "relaxed_in": "r²SCAN", "starting_structure": "a calculated one from the Materials Project"}, "values": {"net_doping_per_cm3": [1e+18, 1e+19, 1e+20, 1e+21], "seebeck_coefficient_microvolt_per_K": {"300 K": [-467, -273, -115, -63], "600 K": [-596, -400, -222, -105], "900 K": [-682, -484, -294, -140]}, "seebeck_coefficient_with_scattering_by_density_of_states_microvolt_per_K": {"300 K": [-400, -208, -50, -5], "600 K": [-500, -303, -119, -16], "900 K": [-572, -374, -184, -49]}, "seebeck_coefficient_by_axis_microvolt_per_K": {"a": {"300 K": [-459, -265, -106, -84], "600 K": [-598, -402, -229, -130], "900 K": [-702, -505, -318, -170]}, "b": {"300 K": [-470, -277, -120, -57], "600 K": [-598, -401, -221, -91], "900 K": [-672, -475, -284, -119]}, "c": {"300 K": [-468, -274, -115, -59], "600 K": [-594, -398, -219, -105], "900 K": [-679, -482, -292, -140]}}, "conductivity_over_relaxation_time_1e18_per_ohm_m_s": {"300 K": [0.032, 0.31, 2.7, 16], "600 K": [0.024, 0.23, 2.1, 14], "900 K": [0.018, 0.18, 1.7, 13]}, "conductivity_over_relaxation_time_by_axis_1e18_per_ohm_m_s": {"a": {"300 K": [0.019, 0.19, 1.5, 9.2], "600 K": [0.013, 0.13, 1.2, 9.0], "900 K": [0.011, 0.11, 1.0, 8.7]}, "b": {"300 K": [0.034, 0.33, 2.9, 18], "600 K": [0.025, 0.25, 2.3, 15], "900 K": [0.019, 0.19, 1.8, 13]}, "c": {"300 K": [0.043, 0.43, 3.6, 20], "600 K": [0.032, 0.31, 2.8, 19], "900 K": [0.024, 0.23, 2.2, 17]}}, "fermi_level_above_the_conduction_band_bottom_eV": {"300 K": [-0.08, -0.01, 0.08, 0.24], "600 K": [-0.22, -0.1, 0.03, 0.21], "900 K": [-0.41, -0.23, -0.04, 0.18]}, "conductivity_mass_in_electron_masses": {"300 K": [0.88, 0.9, 1.1, 1.8], "600 K": [1.2, 1.2, 1.3, 2.0], "900 K": [1.6, 1.6, 1.7, 2.2]}, "seebeck_mass_in_electron_masses": {"300 K": [0.81, 0.82, 0.92, 2.1], "600 K": [1.1, 1.1, 1.2, 1.9], "900 K": [1.4, 1.4, 1.5, 1.8]}, "highest_power_factor_over_relaxation_time_1e10_W_per_m_K2_s": {"300 K": 6.2, "600 K": 16, "900 K": 25}, "doping_at_that_power_factor_per_cm3": {"300 K": 9e+20, "600 K": 8e+20, "900 K": 9e+20}, "seebeck_coefficient_at_that_power_factor_microvolt_per_K": {"300 K": -65, "600 K": -114, "900 K": -146}, "with_a_coefficient_of_at_least_100_microvolt_per_K": {"highest_power_factor_over_relaxation_time_1e10_W_per_m_K2_s": {"300 K": 3.6}, "doping_at_that_power_factor_per_cm3": {"300 K": 1e+20}, "seebeck_coefficient_at_that_power_factor_microvolt_per_K": {"300 K": -100}}, "gap_of_these_bands_eV": 2.35}, "ground_state": {"method": "r²SCAN", "program": "dft", "energy_above_hull_meV_per_atom": 75, "magnetic_order": "none"}, "notes_on_the_results": {"notes": ["The bands have a gap of 2.35 eV, against a gap of 2.83 eV without spin–orbit coupling.", "Within 0.3 eV of their bottom, the conduction bands have minima at the zone-boundary point k = (0, 0, 1) (one valley). Here k is in the reciprocal axes of the conventional cell. Valleys with a barrier of under 15 meV between them count as one.", "The highest power factor is sought among the dopings of 10¹⁷ to 10²¹ per cm³ that give the coefficient the carriers' own sign, and leave the Fermi level within 0.5 eV of the gap. At 300 K its coefficient is under 100 μV/K in size, so the carriers' own conduction of heat would leave a poor thermoelectric.", "The remaining notes are on the crystal's structure and ground state.", "Without spin–orbit coupling, a wide gap in r²SCAN of an oxide of Bi is typically within about 10% of the measured edge of absorption."]}, "run_times": {"this_property": ["r²SCAN+SOC single point with band energies, 3 runs (20 atoms, 45 k-points): from 26 s (bands at 21 k-points) to 1.9 min (bands at 148 k-points) on 16 vCPUs (Intel Xeon), summing to 2.9 min.", "BoltzTraP2, band interpolation and Boltzmann transport (20 atoms, 12 bands, 160 irreducible k-points): 6 s on 4 vCPUs (Intel Xeon).", "BoltzTraP2, band interpolation and search for valleys (20 atoms, 12 bands, 160 irreducible k-points): 3 s on 4 vCPUs (Intel Xeon).", "Together these used 47 vCPU-minutes."]}}